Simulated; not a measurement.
{"formula": "Mg2HfPd9", "space_group": "P4/mmm", "property": "relaxed structure and formation energy", "method": {"name": "r²SCAN", "program": "dft", "known_error": "On alloys and other crystals with few anions or none in our tests, it missed measured formation enthalpies by 0.05 eV per atom and volumes by 1.5% on average. Its competing phases and elements may have used any of our builds. Put on one zero, their energies agreed within 0.13 meV per atom in nine of ten, but about one magnetic run in fifty ended in another state."}, "notes": ["A learned potential took the relaxation's first steps, and DFT finished it. No distortion of lower symmetry was looked for, except any that an order of spins or orbitals brings, so the crystal may be unstable against one.", "The values with spin–orbit coupling rest on a further run, with no atom moved. All the others leave it out.", "The hull is built from a list of measured and predicted phases of these elements, in the same method. Most of those were relaxed by a learned potential and then loosely by DFT, which in a few left the potential's cell as it was.", "In our tests the cohesive energies of 22 transition metals missed by 0.4 eV per atom on average, and a compound carries its elements' errors in proportion.", "The states at the Fermi level are averaged over about 0.1 eV.", "A label such as Pd1 counts that element's sites, in the structure's order.", "The formation energy is relative to hcp Mg, hcp Hf and fcc Pd (ferromagnetic in r²SCAN, unlike the real metal; the moments lower that metal by about 10 meV per Pd atom).", "Our list of phases has no other structure of this formula, so none was compared."], "values": {"formation_energy_eV_per_atom": -0.612, "energy_above_hull_meV_per_atom": 10, "cohesive_energy_eV_per_atom": 4.5, "band_gap_eV": 0.0, "states_at_fermi_level_per_eV_per_atom": 0.82, "unenhanced_sommerfeld_coefficient_mJ_per_K2_per_mol_of_atoms": 1.93, "density_g_per_cm3": 10.63, "volume_Å3_per_atom": 15.43, "magnetic_order": "none", "formation_energy_with_spin_orbit_eV_per_atom": -0.609, "band_gap_with_spin_orbit_eV": 0.0, "states_at_fermi_level_with_spin_orbit_per_eV_per_atom": 0.81, "dimensions_of_bonding": 3, "is_polar": false, "nearest_neighbours_Å": {"Mg–Pd": 2.77, "Hf–Pd": 2.79, "Pd–Pd": 2.79}, "neighbours": {"Mg": "12 Pd (4 at 2.77, 4 at 2.80 and 4 at 2.82 Å) [cuboctahedron]", "Hf": "12 Pd (8 at 2.79 and 4 at 2.80 Å) [cuboctahedron]", "Pd1": "8 Pd at 2.79 Å and 4 Hf at 2.80 Å [cuboctahedron]", "Pd2": "4 Mg at 2.77 Å and 8 Pd at 2.80 Å [cuboctahedron]", "Pd3": "8 Pd (4 at 2.79 and 4 at 2.80 Å) and 4 Mg at 2.80 Å [cuboctahedron]", "Pd4": "8 Pd (4 at 2.79 and 4 at 2.80 Å), 2 Hf at 2.79 Å and 2 Mg at 2.82 Å [cuboctahedron]"}, "shortest_distances_of_other_pairs_Å": {"Mg–Mg": 3.86, "Hf–Hf": 3.96, "Mg–Hf": 3.98}, "lowest_mixture_of_other_formulas": [{"formula": "MgHfPd6", "space_group": "P4/mmm", "share_of_atoms": 0.667, "formation_energy_eV_per_atom": -0.697, "structure_is_from": "Alexandria"}, {"formula": "MgPd3", "space_group": "I4/mmm", "share_of_atoms": 0.333, "formation_energy_eV_per_atom": -0.471, "structure_is_from": "the Materials Project"}], "energy_above_that_mixture_meV_per_atom": 10}, "structure": {"cell": {"a": 3.957, "c": 11.825}, "sites": [["Mg", "2g", 0, 0, 0.3366], ["Hf", "1a", 0, 0, 0], ["Pd", "1c", 0.5, 0.5, 0], ["Pd", "2e", 0, 0.5, 0.5], ["Pd", "2h", 0.5, 0.5, 0.3327], ["Pd", "4i", 0, 0.5, 0.1665]], "relaxed_in": "r²SCAN", "before_relaxation": {"source": "a calculated one from the Alexandria database", "space_group": "P4/mmm", "cell": {"a": 3.994, "c": 11.914}, "sites": [["Mg", "2g", 0, 0, 0.3369], ["Hf", "1a", 0, 0, 0], ["Pd", "1c", 0.5, 0.5, 0], ["Pd", "2e", 0, 0.5, 0.5], ["Pd", "2h", 0.5, 0.5, 0.3327], ["Pd", "4i", 0, 0.5, 0.1664]]}}, "notes_on_the_results": {"notes": ["The relaxed crystal is itself among the listed phases, one from Alexandria.", "No lower state came from starting with parallel or opposed spins."]}, "run_times": {"relaxation_and_ground_state": ["The learned potential PET-MAD, first guess at the structure, which DFT may not use (12 atoms): 10 s on 4 vCPUs (Intel Xeon).", "r²SCAN single point, 9 runs (12 atoms): from 8 s (196 k-points, light settings) to 29 s (486 k-points) on 4 vCPUs (AMD EPYC), summing to 2.6 min.", "r²SCAN single point, 4 runs (spin-polarised, light settings): from 15 s (12 atoms, 243 k-points) to 29 s (24 atoms, 100 k-points) on 16 vCPUs (AMD EPYC), summing to 83 s.", "r²SCAN relaxation (12 atoms, 196 k-points, 4 steps): 8 s on 16 vCPUs (AMD EPYC).", "r²SCAN single point with band energies (12 atoms, 256 k-points, bands at 126 k-points): 13 s on 16 vCPUs (AMD EPYC).", "r²SCAN single point with density of states (12 atoms, 128 k-points, 1,024-point k-mesh for the density of states): 12 s on 16 vCPUs (AMD EPYC).", "r²SCAN+SOC single point with density of states (12 atoms, 128 k-points, 1,024-point k-mesh for the density of states): 41 s on 16 vCPUs (AMD EPYC).", "Together these used 53 vCPU-minutes."]}}